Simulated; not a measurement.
{"formula": "K5Nb(CN)8", "space_group": "I-4", "property": "electronic permittivity and Born charges", "method": {"name": "HSE06 perturbation theory, with the ions held, on the structure from r²SCAN", "program": "dft", "known_error": "In our tests of HSE06 on 19 crystals without moments, the electronic permittivity was typically 2% from the measured one, and at worst 35% too low."}, "notes": ["The indices and the reflectance, at normal incidence, hold well below the gap and above the vibrations, and the polarisability is by Clausius and Mossotti's relation. A single permittivity is a mean over directions, and the single index and the reflectance follow from the mean electronic permittivity. The principal indices are listed lowest first, and the birefringence is their spread.", "Tensors have x along a and y in the plane of a and b, and a Born tensor is that of the atom at its site's listed position, with a row for each direction of the field. An element's sites are numbered in the structure's order.", "The structure's stability wasn't tested in HSE06.", "The remaining notes are on the crystal's structure and ground state.", "The gap in r²SCAN is typically 20 to 30% too narrow, by our tests."], "structure": {"cell": {"a": 9.197, "c": 9.091}, "sites": [["K", "2a", 0, 0, 0], ["K", "8g", 0.1283, 0.2313, 0.6447], ["Nb", "2c", 0, 0.5, 0.25], ["C", "8g", 0.0341, 0.364, 0.0465], ["C", "8g", 0.0651, 0.274, 0.3077], ["N", "8g", 0.0471, 0.2963, 0.9387], ["N", "8g", 0.1006, 0.1536, 0.3303]], "relaxed_in": "r²SCAN", "starting_structure": "a measured one from the Crystallography Open Database"}, "values": {"electronic_permittivity": 2.78, "refractive_index": 1.67, "principal_refractive_indices": [1.644, 1.681, 1.681], "birefringence": 0.037, "reflectance_below_the_gap": 0.063, "electronic_polarisability_Å3_per_formula_unit": 34.2, "electronic_permittivity_tensor": [[2.82, 0, 0], [0, 2.82, 0], [0, 0, 2.7]], "born_charges_e": [{"site": "K1", "mean": 1.25, "tensor": [[1.39, -0.1, 0], [0.1, 1.39, 0], [0, 0, 0.96]]}, {"site": "K2", "mean": 1.24, "tensor": [[1.37, -0.13, 0.08], [-0.14, 1.07, -0.13], [0.01, -0.15, 1.29]]}, {"site": "Nb", "mean": -0.71, "tensor": [[-1.12, -0.02, 0], [0.02, -1.12, 0], [0, 0, 0.11]]}, {"site": "C1", "mean": 0.29, "tensor": [[-0.02, -0.03, -0.13], [-0.03, 0.2, 0.59], [-0.07, 0.34, 0.68]]}, {"site": "C2", "mean": 0.62, "tensor": [[0.37, -0.35, 0.12], [-0.37, 1.58, -0.42], [0.15, -0.48, -0.08]]}, {"site": "N1", "mean": -1.03, "tensor": [[-0.68, 0.07, 0.11], [0.08, -1.0, -0.66], [0.08, -0.55, -1.42]]}, {"site": "N2", "mean": -1.25, "tensor": [[-0.84, 0.44, -0.07], [0.39, -2.18, 0.3], [-0.15, 0.35, -0.74]]}]}, "ground_state": {"method": "r²SCAN", "program": "dft", "energy_above_hull_meV_per_atom": 141, "magnetic_order": "none"}, "run_times": {"this_property": ["HSE06 single point (22 atoms, 16 k-points): 22 s on 16 vCPUs (AMD EPYC).", "HSE06 DFPT permittivity and Born charges with their ground state (22 atoms, 16 k-points, further k-points of its own for the field's response): 84 s on 32 vCPUs (Intel Xeon).", "Together these used 51 vCPU-minutes."]}}